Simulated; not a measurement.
{"material": "amorphous SiO₂/largely crystalline HfO₂ with an oxide layer of 50% Ce and 50% W", "family": "dipole layers between amorphous silica and largely crystalline hafnia", "design": {"dopant": "Ce", "codopant": "W", "share": 50}, "added_cations_1e14_per_cm2": {"Ce": 3.63, "W": 3.63}, "method": "Learned potentials made this structure. NEP89 quenched the two films, and PET-MAD relaxed them, and then, with every mass set to 25 u, melted the middle of the stack at 5000 K, held it at 3200 K for 4.5 ps, cooled it to 1400 K in 9 ps and then to 100 K, and relaxed it. r²SCAN at 500 eV (PAW, Γ point, dipole correction) then relaxed it for up to 12 steps, towards 0.12 eV/Å. Atoms tagged 0 stayed where the potentials put them, and those tagged 2 moved as one body. The undoped stacks' and crystalline oxides' values were calculated beforehand in the DFT code, with the same PAW files. A threshold shift is the vacuum step of a blank, which is the same stack with a layer of HfO₂, less this stack's.", "check_against_measurements": "This method missed its check: for six elements, differences between mean shifts were 0.32 V off, where 0.25 was allowed and predicting no change gives 0.44. That supports a large change's direction, and not its size. The other quantities are unchecked. No measured shift was compared for Ce. No measured shift was compared for W.", "limits": "There is no silicon channel, gate metal or fixed charge, and the layer was put at the interface by hand. The potentials have no explicit long-range electrostatics. PET-MAD's energies favour large dipoles more than r²SCAN's do, so it probably exaggerates differences between layers. The slab's free faces can set its gap. The melt's height is fixed by an assumed volume for each oxide, which the added thickness mostly repeats.", "note": "This is one small glass. Its step scatters from glass to glass by 0.6 to 1.2 V, depending on the layer, so only the mean of many is a prediction. A state's shares are as the DFT code divides it among the atoms, and another division would give other shares.", "zero_of_the_shifts": "The blank only adds HfO₂ to HfO₂, which should shift nothing, yet its vacuum step lies 0.26 ± 0.05 V from that of the stack with no layer, for an unknown cause. So the zero of these shifts is unsure by about that much, and those from the blank were mostly more negative than the measured ones.", "threshold_shift_of_all_cells_V": {"mean": -0.465, "standard_error": 0.059, "cells": 124, "mean_from_the_stack_with_no_layer": -0.196}, "r2SCAN": {"vacuum_step_hafnia_less_silica_eV": -1.982, "slab_gap_eV": 1.726, "highest_filled_state_shares": {"Si": 0.02, "O": 0.94, "Hf": 0.0, "Ce": 0.03, "W": 0.01}, "lowest_empty_state_shares": {"Si": 0.0, "O": 0.03, "Hf": 0.0, "Ce": 0.96, "W": 0.0}, "threshold_shift_V": 0.365, "largest_force_left_eV_per_angstrom": 0.101, "dopants": {"Ce": {"effective_coordination_number": 5.89, "oxygen_bond_angstrom": 2.274, "share_of_its_oxygens_on_Si": 0.38, "share_of_its_oxygens_on_Hf": 0.33}, "W": {"effective_coordination_number": 4.3, "oxygen_bond_angstrom": 1.816, "share_of_its_oxygens_on_Si": 0.05, "share_of_its_oxygens_on_Hf": 0.42}}, "Si_O_Si_bridges": 43, "oxygens_on_one_Si": 10, "O_O_bonds": 0}, "structure_from_the_learned_potentials": {"cell_angstrom": [10.5, 10.5, 30.0], "elements": "Si O Si O O O O O O Si O O O O Si Si O Si O Si O O O O Si O Si Si O O Si O O Si Si Si O O O Si O Si O O O Si Si Si Si O O O O O O O O O O O Si Si O O Si O O Si O O O O Hf O O O O O O O O O O O Hf Hf Hf O Hf O O O O O Hf Hf O O Hf O Hf O O O Hf O O O O Hf Hf O O Hf O O O O Hf Hf O O Hf Hf O O Hf O O Hf O O O Hf Hf O O O Hf O Hf O Hf O Ce O O Ce O O O O O W O O O O Ce O O W W O O O O W O Ce O O", "tags": "1110101011001010111000011000011000001001101011011110011011100010000111001111212221121112122211122121222212112221222121112112111221111221122122221111111111111111111111111111", "positions_angstrom": [[7.708, 7.17, 15.264], [10.421, 0.942, 10.144], [1.248, 8.657, 10.884], [9.895, 1.526, 6.107], [3.97, 1.079, 11.896], [2.95, 8.216, 5.385], [2.558, 0.348, 19.258], [3.954, 6.67, 8.81], [9.026, 3.536, 11.288], [10.199, 3.479, 12.44], [7.539, 0.433, 5.338], [5.524, 9.154, 5.31], [1.61, 7.234, 11.654], [8.316, 4.594, 7.75], [7.701, 9.624, 11.385], [4.426, 3.384, 8.633], [2.072, 2.35, 10.38], [6.984, 5.234, 8.539], [0.202, 1.917, 12.547], [0.412, 2.685, 6.65], [1.203, 8.597, 7.296], [1.874, 0.763, 8.274], [1.94, 2.366, 6.234], [6.43, 6.762, 8.174], [8.551, 6.83, 12.36], [10.326, 4.081, 6.085], [7.068, 9.426, 5.78], [8.041, 10.284, 8.38], [0.317, 2.795, 8.279], [5.402, 8.474, 9.981], [10.276, 0.585, 11.732], [9.375, 7.399, 7.33], [2.1, 6.208, 6.879], [9.219, 7.242, 5.713], [4.06, 9.236, 6.039], [2.875, 1.327, 7.084], [9.678, 0.034, 15.39], [3.12, 4.274, 8.304], [8.546, 5.795, 5.388], [7.554, 4.213, 11.473], [7.829, 5.618, 15.772], [1.636, 7.568, 6.106], [7.985, 8.051, 11.466], [5.764, 4.244, 8.279], [7.243, 5.033, 10.118], [3.457, 2.445, 11.222], [8.265, 1.59, 6.215], [5.116, 7.769, 8.568], [0.83, 5.895, 11.079], [4.572, 2.985, 10.174], [7.609, 10.135, 9.873], [0.289, 7.352, 5.18], [3.415, 0.221, 6.04], [9.793, 6.333, 11.441], [2.689, 9.225, 10.47], [9.588, 9.929, 8.044], [7.613, 5.494, 12.543], [0.627, 9.716, 11.956], [6.293, 9.895, 12.107], [7.849, 1.303, 7.794], [10.303, 8.498, 8.094], [2.657, 5.803, 8.354], [1.452, 5.785, 9.54], [7.112, 9.356, 7.412], [8.732, 4.411, 6.206], [4.313, 8.902, 7.591], [8.168, 8.371, 5.179], [1.039, 1.731, 9.29], [5.004, 1.991, 15.052], [0.196, 8.31, 9.671], [4.19, 2.051, 7.73], [7.878, 3.098, 5.714], [7.962, 1.742, 18.687], [6.046, 0.914, 19.146], [3.352, 2.588, 18.511], [5.754, 8.874, 17.913], [0.775, 4.324, 24.82], [4.357, 0.722, 21.099], [4.277, 4.324, 24.82], [0.776, 9.573, 24.821], [9.528, 1.915, 22.811], [3.817, 5.868, 17.056], [2.52, 2.701, 15.871], [7.776, 9.572, 24.82], [4.979, 9.039, 15.737], [2.654, 2.04, 20.534], [5.756, 7.372, 20.713], [4.278, 9.573, 24.821], [2.328, 7.209, 20.649], [6.027, 9.89, 23.001], [6.025, 1.917, 22.811], [9.528, 9.89, 23.0], [8.318, 8.063, 16.444], [4.214, 0.351, 16.998], [9.984, 2.362, 20.771], [2.526, 8.422, 24.392], [4.273, 7.133, 24.758], [1.039, 6.476, 16.59], [9.528, 3.173, 24.393], [9.525, 3.933, 13.832], [4.277, 5.758, 23.29], [7.779, 4.323, 24.821], [7.779, 7.131, 24.761], [4.278, 1.883, 24.768], [9.545, 7.466, 20.666], [2.526, 4.642, 23.002], [7.901, 5.815, 21.192], [6.499, 3.452, 19.316], [9.528, 4.637, 22.998], [6.027, 3.172, 24.394], [9.528, 8.422, 24.392], [4.219, 8.543, 20.265], [0.777, 7.131, 24.765], [4.278, 0.511, 23.295], [2.521, 7.168, 22.807], [8.604, 7.367, 13.891], [0.778, 1.882, 24.767], [1.166, 3.315, 20.598], [5.833, 2.144, 20.781], [7.831, 5.076, 19.389], [2.529, 1.92, 22.813], [8.902, 6.635, 18.857], [7.819, 8.525, 18.256], [2.527, 3.174, 24.396], [0.774, 8.643, 21.054], [6.655, 10.22, 15.264], [0.744, 9.983, 19.557], [6.028, 4.64, 23.003], [6.028, 7.166, 22.809], [4.493, 10.152, 18.983], [9.054, 3.5, 19.346], [3.185, 8.36, 16.388], [7.859, 1.604, 20.906], [7.778, 0.508, 23.294], [0.776, 5.76, 23.291], [6.089, 6.184, 19.116], [9.581, 8.967, 19.178], [7.777, 1.881, 24.763], [0.778, 0.51, 23.294], [0.632, 6.145, 21.128], [7.779, 5.757, 23.292], [9.53, 7.165, 22.809], [6.027, 8.423, 24.391], [2.528, 9.894, 23.004], [5.677, 1.121, 13.335], [4.54, 6.503, 12.198], [4.371, 9.61, 13.9], [4.289, 8.755, 11.785], [9.901, 1.113, 19.158], [0.853, 0.794, 21.196], [8.763, 0.124, 12.087], [7.48, 8.364, 20.432], [4.177, 6.088, 21.178], [2.431, 7.012, 17.387], [5.096, 3.614, 16.99], [6.131, 7.553, 15.105], [6.601, 3.201, 12.299], [5.38, 4.751, 14.359], [4.324, 4.661, 18.838], [3.446, 3.594, 12.401], [0.908, 4.472, 11.877], [4.047, 5.144, 13.272], [3.951, 2.234, 16.664], [2.488, 5.918, 19.104], [4.214, 3.352, 20.818], [1.88, 8.285, 18.796], [7.807, 1.713, 14.218], [8.152, 0.685, 15.747], [8.066, 2.363, 16.707], [7.529, 3.91, 14.661], [2.784, 5.757, 14.231], [7.999, 10.498, 17.609]]}, "structure_after_r2SCAN": {"cell_angstrom": [10.5, 10.5, 30.0], "elements": "Si O Si O O O O O O Si O O O O Si Si O Si O Si O O O O Si O Si Si O O Si O O Si Si Si O O O Si O Si O O O Si Si Si Si O O O O O O O O O O O Si Si O O Si O O Si O O O O Hf O O O O O O O O O O O Hf Hf Hf O Hf O O O O O Hf Hf O O Hf O Hf O O O Hf O O O O Hf Hf O O Hf O O O O Hf Hf O O Hf Hf O O Hf O O Hf O O O Hf Hf O O O Hf O Hf O Hf O Ce O O Ce O O O O O W O O O O Ce O O W W O O O O W O Ce O O", "tags": "1110101011001010111000011000011000001001101011011110011011100010000111001111212221121112122211122121222212112221222121112112111221111221122122221111111111111111111111111111", "positions_angstrom": [[8.133, 7.325, 15.34], [10.433, 1.003, 10.173], [1.236, 8.717, 10.895], [9.895, 1.526, 6.107], [4.044, 1.139, 11.938], [2.95, 8.216, 5.385], [3.305, 0.822, 19.172], [3.954, 6.67, 8.81], [9.06, 3.593, 11.346], [10.248, 3.591, 12.481], [7.539, 0.433, 5.338], [5.524, 9.154, 5.31], [1.57, 7.293, 11.658], [8.316, 4.594, 7.75], [7.778, 9.667, 11.406], [4.426, 3.384, 8.633], [2.106, 2.356, 10.398], [6.98, 5.245, 8.52], [0.237, 2.017, 12.58], [0.412, 2.685, 6.65], [1.203, 8.597, 7.296], [1.874, 0.763, 8.274], [1.94, 2.366, 6.234], [6.421, 6.775, 8.166], [8.657, 6.83, 12.38], [10.326, 4.081, 6.085], [7.068, 9.426, 5.78], [8.041, 10.284, 8.38], [0.317, 2.795, 8.279], [5.374, 8.494, 9.986], [10.309, 0.681, 11.765], [9.375, 7.399, 7.33], [2.1, 6.208, 6.879], [9.219, 7.242, 5.713], [4.06, 9.236, 6.039], [2.875, 1.327, 7.084], [10.137, 0.406, 14.963], [3.12, 4.274, 8.304], [8.546, 5.795, 5.388], [7.599, 4.295, 11.449], [8.122, 5.833, 16.033], [1.636, 7.568, 6.106], [8.038, 8.117, 11.633], [5.764, 4.244, 8.279], [7.283, 5.098, 10.097], [3.494, 2.486, 11.237], [8.265, 1.59, 6.215], [5.106, 7.771, 8.568], [0.843, 5.949, 11.045], [4.597, 2.977, 10.163], [7.69, 10.075, 9.877], [0.289, 7.352, 5.18], [3.415, 0.221, 6.04], [9.781, 6.339, 11.33], [2.682, 9.303, 10.503], [9.588, 9.929, 8.044], [7.632, 5.559, 12.539], [0.63, 9.787, 11.974], [6.333, 10.02, 11.994], [7.849, 1.303, 7.794], [10.303, 8.498, 8.094], [2.657, 5.803, 8.354], [1.464, 5.829, 9.524], [7.112, 9.356, 7.412], [8.732, 4.411, 6.206], [4.313, 8.902, 7.591], [8.168, 8.371, 5.179], [1.062, 1.752, 9.294], [5.67, 2.346, 14.99], [0.2, 8.354, 9.679], [4.19, 2.051, 7.73], [7.878, 3.098, 5.714], [8.705, 2.185, 18.487], [6.801, 1.389, 18.997], [4.046, 3.053, 18.359], [6.441, 9.314, 17.86], [1.534, 4.868, 24.675], [5.125, 1.231, 20.96], [5.035, 4.868, 24.675], [1.535, 10.117, 24.676], [10.287, 2.459, 22.666], [4.296, 6.14, 16.858], [3.156, 2.97, 15.744], [8.535, 10.116, 24.675], [5.536, 9.36, 15.723], [3.387, 2.552, 20.404], [6.526, 7.828, 20.563], [5.036, 10.116, 24.675], [3.115, 7.725, 20.533], [6.786, 10.434, 22.856], [6.784, 2.461, 22.666], [10.286, 10.433, 22.855], [8.873, 8.332, 16.334], [4.849, 0.735, 16.938], [10.708, 2.861, 20.595], [3.284, 8.966, 24.246], [5.032, 7.676, 24.613], [1.5, 6.879, 16.68], [10.286, 3.717, 24.248], [9.631, 4.182, 13.848], [5.036, 6.302, 23.145], [8.538, 4.867, 24.676], [8.538, 7.675, 24.616], [5.037, 2.427, 24.622], [10.319, 7.956, 20.52], [3.285, 5.186, 22.857], [8.629, 6.282, 21.014], [7.245, 3.933, 19.155], [10.286, 5.181, 22.853], [6.786, 3.716, 24.249], [10.286, 8.966, 24.247], [4.973, 9.03, 20.22], [1.536, 7.675, 24.62], [5.037, 1.054, 23.15], [3.28, 7.712, 22.662], [8.948, 7.256, 13.913], [1.536, 2.426, 24.621], [1.898, 3.808, 20.406], [6.604, 2.646, 20.622], [8.581, 5.569, 19.171], [3.287, 2.464, 22.667], [9.674, 7.126, 18.726], [8.557, 8.992, 18.131], [3.286, 3.718, 24.25], [1.524, 9.159, 20.942], [7.225, 10.453, 15.14], [1.484, 10.473, 19.443], [6.787, 5.184, 22.857], [6.786, 7.71, 22.664], [5.237, 10.62, 18.943], [9.778, 3.966, 19.15], [3.724, 8.683, 16.282], [8.613, 2.089, 20.76], [8.537, 1.052, 23.148], [1.535, 6.303, 23.146], [6.821, 6.656, 18.938], [10.339, 9.445, 19.025], [8.536, 2.425, 24.618], [1.537, 1.054, 23.149], [1.397, 6.656, 20.992], [8.538, 6.301, 23.146], [10.289, 7.709, 22.664], [6.786, 8.967, 24.245], [3.287, 10.438, 22.858], [5.974, 1.342, 13.174], [4.429, 6.708, 12.223], [4.79, 9.95, 13.98], [4.334, 8.981, 11.784], [10.628, 1.58, 19.004], [1.58, 1.316, 21.057], [8.775, 0.232, 12.111], [8.228, 8.85, 20.28], [4.957, 6.584, 21.056], [2.998, 7.357, 17.314], [5.824, 3.97, 16.825], [6.587, 7.795, 15.142], [6.578, 3.255, 12.136], [5.502, 4.992, 14.238], [5.101, 5.107, 18.642], [3.521, 3.685, 12.371], [0.961, 4.547, 11.866], [4.068, 5.267, 13.241], [4.6, 2.588, 16.56], [3.273, 6.382, 19.036], [4.969, 3.844, 20.632], [2.631, 8.736, 18.705], [8.131, 2.08, 14.076], [8.653, 1.026, 15.505], [8.609, 2.727, 16.512], [7.626, 4.172, 14.817], [2.815, 5.754, 14.281], [8.742, 10.918, 17.402]]}, "run_times": ["melt and quench of 2 cells with the learned potential PET-MAD, 64 runs (172 atoms): 3,196 to 5,453 s each on 4 vCPUs (AMD EPYC).", "r²SCAN relaxation, 128 runs (172 atoms): 432 to 8,788 s each on 16 vCPUs (AMD EPYC, Intel Xeon).", "HSE06 single point, 4 runs (172 atoms): 599 to 1,943 s each on 16 vCPUs (AMD EPYC, Intel Xeon)."]}